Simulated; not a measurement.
{"formula": "Ca11Mn2N10", "space_group": "Cm", "property": "magnetic ordering temperature, exchange couplings and magnons", "method": {"name": "r²SCAN fit to collinear orders' energies, with a classical Monte Carlo", "program": "The DFT code and UppASD 6.0.2", "known_error": "On insulators in our tests, it came within a quarter of the measured ordering temperature for 8 of 17, and was mostly too high."}, "notes": ["These values belong to the calculated collinear order, which may well not be the real one, and another order would have others.", "The couplings are from the energies of collinear orders, with the relaxed crystal held. 21 runs were made, in cells of up to 46 atoms. The k-meshes have 24 to 50 points.", "The model leaves out anisotropy, which can hold a collinear order against a small gain.", "The Curie–Weiss temperature is much rougher than an ordering temperature, and can have the wrong sign where couplings compete.", "A coupling's neighbours are the number of such pairs that an atom of its first site has, on average.", "With the same couplings, quantum spins S would have mean-field and Curie–Weiss temperatures (S + 1)/S times as large as these classical ones.", "For Cr, Mn, Fe and Ni, r²SCAN's couplings are about 1.2 to 2.2 times too strong (judging by Alaei et al., arXiv:2504.15764). Classical spins order too low, which partly hides that in the temperature.", "An element's sites are numbered as they come in the structure.", "The remaining notes are on the crystal's structure and ground state.", "r²SCAN can choose the wrong magnetic order, or give one to a crystal that really has none."], "caution": "Some of these results are doubtful; see the notes after them.", "values": {"curie_temperature_K": null, "mean_field_temperature_K": null, "curie_weiss_temperature_K": 5.4, "model_keeps_the_order": false, "magnon_bandwidth_meV": null, "mean_spins_with_what_they_induce_μB": {"Mn1": 1.0, "Mn2": 1.0}, "chief_couplings": [{"pair": "Mn1–Mn2", "distance_Å": 6.08, "neighbours": 1, "J_meV": -0.19}, {"pair": "Mn1–Mn2", "distance_Å": 6.22, "neighbours": 1, "J_meV": 0.21}, {"pair": "Mn1–Mn2", "distance_Å": 8.3, "neighbours": 1, "J_meV": 0.17}, {"pair": "Mn1–Mn2", "distance_Å": 8.37, "neighbours": 2, "J_meV": -0.05}, {"pair": "Mn1–Mn2", "distance_Å": 8.67, "neighbours": 2, "J_meV": 0.11}, {"pair": "Mn1–Mn2", "distance_Å": 8.79, "neighbours": 1, "J_meV": 0.17}, {"pair": "Mn1–Mn1", "distance_Å": 6.09, "neighbours": 4, "J_meV": 0.22}, {"pair": "Mn1–Mn1", "distance_Å": 6.33, "neighbours": 2, "J_meV": 0.01}, {"pair": "Mn2–Mn2", "distance_Å": 6.09, "neighbours": 4, "J_meV": 0.26}, {"pair": "Mn2–Mn2", "distance_Å": 6.33, "neighbours": 2, "J_meV": -0.08}]}, "structure": {"cell": {"a": 6.326, "b": 10.414, "c": 12.294, "beta": 93.58}, "sites": [["Ca", "2a", 0, 0, 0], ["Ca", "2a", -0.2027, 0, 0.6373], ["Ca", "2a", 0.2183, 0, 0.2556], ["Ca", "4b", 0.2068, 0.2152, 0.5026], ["Ca", "4b", 0.315, 0.305, 0.2477], ["Ca", "4b", 0.3983, 0.1935, 1.0167], ["Ca", "4b", 0.2519, 0.1965, 0.7558], ["Mn", "2a", 0.6283, 0, 0.3849], ["Mn", "2a", 0.5857, 0, 0.8778], ["N", "2a", 0.3122, 0, 0.8928], ["N", "2a", 0.8861, 0, 0.3657], ["N", "4b", 0.1051, 0.166, 0.1313], ["N", "4b", -0.0389, 0.1965, 0.6329], ["N", "4b", 0.2061, 0.3575, 0.9012], ["N", "4b", 0.4854, 0.1422, 0.3669]], "relaxed_in": "r²SCAN", "starting_structure": "a calculated one from the Materials Project"}, "ground_state": {"method": "r²SCAN", "program": "dft", "energy_above_hull_meV_per_atom": 79, "magnetic_order": "ferromagnetic", "kind_of_order_is_decided_in_this_method": false}, "notes_on_the_results": {"notes": ["Some of its fitted couplings may be false, so none of these values can be relied on.", "They are fitted to E = −Σ J e·e over pairs of unit vectors, so a positive J favours parallel spins. There are 10 couplings, out to 8.8 Å, which take in those of longer bonds. The fit has no separate term for one bond within that reach, at 8.75 Å, so its coupling is either missing or taken in by others. The fit misses the energies by 0.00 meV per spin, where those energies span 1.4 meV per spin. One of the orders lies 0.12 meV per spin below the calculated order.", "All of one atom's couplings add up to: Mn1 +1.38, Mn2 +1.39 meV.", "Cooled in UppASD, the model ends in another collinear order, 0.12 meV per spin below this order. That gain is 14.4% of the cooled state's energy. In that state the Mn1–Mn2 pairs at 6.08 Å that are parallel in this order have a mean cosine of −1.00, and the Mn1–Mn2 pairs at 8.30 Å that are parallel in this order have a mean cosine of −1.00.", "In a classical Monte Carlo (UppASD) the cooled state orders at 4.6 K, against 6.3 K in mean field. Since that state isn't the collinear order that was calculated, neither of its temperatures is given as a value. In one direction its order has next to no stiffness, since its layers or chains are hardly coupled or since couplings cancel, and a lone layer or chain of such spins never quite orders. So the Monte Carlo's figure is only an estimate: the temperature at which the order spreads across the finite sample that was simulated, or across one of its layers. Whether and where the real crystal orders would depend on its anisotropy and on quantum fluctuations, which are left out.", "The fit has strong couplings of opposite signs at about 8.3 Å. They may stand in for a longer bond that it lacks, in which case its ordering temperature and magnons may be far off.", "The remaining notes are on the crystal's structure and ground state.", "The crystal's relaxation moved far from the starting structure.", "The magnetic order is undecided, since the lowest states are too close to rank with confidence.", "Without a U, the gap in r²SCAN of a compound with moments on an open d shell can be several times too narrow."]}, "run_times": {"this_property": ["r²SCAN single point, 21 runs (spin-polarised): from 21 s (23 atoms, 50 k-points) to 2.2 min (46 atoms, 30 k-points) on 16 vCPUs, summing to 19 min.", "UppASD, classical Heisenberg Monte Carlo temperature scan with the model's ground state (2 spins and 14 couplings per cell, supercells of some thousands of spins): 34 s on 16 vCPUs (AMD EPYC).", "Together these used 5.3 vCPU-hours."]}}